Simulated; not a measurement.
{"formula": "ZnIn2GeO6", "space_group": "R3", "property": "relaxed structure and formation energy", "method": {"name": "r²SCAN", "program": "dft", "known_error": "On oxides and halides in our tests, it missed measured formation enthalpies by 0.07 eV per atom and volumes by 1% on average. Its competing phases and elements may have used any of our builds. Put on one zero, their energies agreed within 0.13 meV per atom in nine of ten, but about one magnetic run in fifty ended in another state."}, "notes": ["A learned potential took the relaxation's first steps, and DFT finished it. No distortion of lower symmetry was looked for, except any that an order of spins or orbitals brings, so the crystal may be unstable against one.", "The hull is built from a list of measured and predicted phases of these elements, in the same method. Most of those were relaxed by a learned potential and then loosely by DFT, which in a few left the potential's cell as it was.", "A label such as In1 counts that element's sites, in the structure's order.", "Our list of phases has no other structure of this formula, so none was compared.", "The gap of an oxide of Zn, Cd, In or tetravalent Sn in r²SCAN is often half the real one."], "values": {"formation_energy_eV_per_atom": -1.769, "energy_above_hull_meV_per_atom": 45, "cohesive_energy_eV_per_atom": 4.49, "band_gap_eV": 2.13, "gap_is_direct": false, "least_direct_gap_eV": 2.28, "density_g_per_cm3": 6.88, "volume_Å3_per_atom": 11.19, "magnetic_order": "none", "dimensions_of_bonding": 3, "is_polar": true, "nearest_neighbours_Å": {"Ge–O": 1.87, "Zn–O": 1.99, "In–O": 2.11}, "neighbours": {"Zn": "6 O (3 at 1.99 and 3 at 2.37 Å) [ZnO₆ octahedron, uneven bonds, angles 76 to 106°]", "In1": "6 O (3 at 2.11 and 3 at 2.23 Å) [InO₆ octahedron, angles 76 to 108°]", "In2": "6 O (3 at 2.13 and 3 at 2.25 Å) [InO₆ octahedron, angles 70 to 108°]", "Ge": "6 O (3 at 1.87 and 3 at 1.97 Å) [GeO₆ octahedron, angles 82 to 98°]", "O1": "1 Ge at 1.97 Å, 1 Zn at 1.99 Å and 2 In at 2.11 and 2.25 Å", "O2": "1 Ge at 1.87 Å, 2 In at 2.13 and 2.23 Å and 1 Zn at 2.37 Å"}, "shortest_distances_of_other_pairs_Å": {"In–Ge": 2.96, "Zn–In": 3.12, "Zn–Ge": 3.67, "In–In": 3.76}, "lowest_mixture_of_other_formulas": [{"formula": "In2O3", "space_group": "Ia-3", "share_of_atoms": 0.375, "formation_energy_eV_per_atom": -1.851, "structure_is_from": "the Materials Project"}, {"formula": "Zn2GeO4", "space_group": "P4_122", "share_of_atoms": 0.35, "formation_energy_eV_per_atom": -1.753, "structure_is_from": "Alexandria"}, {"formula": "In2Ge2O7", "space_group": "Fd-3m", "share_of_atoms": 0.275, "formation_energy_eV_per_atom": -1.841, "structure_is_from": "the Materials Project"}], "energy_above_that_mixture_meV_per_atom": 45}, "structure": {"cell": {"a": 5.274, "c": 13.934}, "sites": [["Zn", "3a", 0, 0, 0], ["In", "3a", 0, 0, 0.2237], ["In", "3a", 0, 0, 0.7317], ["Ge", "3a", 0, 0, 0.5191], ["O", "9b", 0.0188, 0.726, 0.6114], ["O", "9b", 0.0468, 0.34, 0.1192]], "relaxed_in": "r²SCAN", "before_relaxation": {"source": "a calculated one from the Alexandria database", "space_group": "R3", "cell": {"a": 5.353, "c": 14.211}, "sites": [["Zn", "3a", 0, 0, 0], ["In", "3a", 0, 0, 0.2263], ["In", "3a", 0, 0, 0.7357], ["Ge", "3a", 0, 0, 0.5237], ["O", "9b", 0.015, 0.7241, 0.6167], ["O", "9b", 0.0448, 0.3407, 0.1249]]}}, "notes_on_the_results": {"notes": ["Through its 6 O, Zn shares a face with 1 In, edges with 3 In, and corners with 3 In and 6 Ge. Through its 6 O, In1 shares a face with 1 Zn, edges with 3 Ge, and corners with 3 Zn and 6 In (In–O–In 120 to 127°). Through its 6 O, In2 shares a face with 1 Ge, edges with 3 Zn, and corners with 6 In (In–O–In 120 to 127°) and 3 Ge. Through its 6 O, Ge shares a face with 1 In, edges with 3 In, and corners with 6 Zn and 3 In.", "The formation energy is relative to hcp Zn, tetragonal In, diamond Ge and O₂ molecules.", "The Zn₂GeO₄ in the mixture lies 8 meV per atom below a measured form, which is in space group R-3 (COD 9014631).", "The In₂Ge₂O₇ in the mixture lies 4 meV per atom below a measured form, which is in space group C2/m (COD 8100988).", "No moments survive from a start with parallel spins.", "The band gap is indirect, from a point near k = (0, 0, 0.8) to Γ. The least direct gap lies at Γ. Here k is in the reciprocal axes of the conventional cell."]}, "run_times": {"relaxation_and_ground_state": ["The learned potential PET-MAD, first guess at the structure, which DFT may not use (10 atoms): 12 s on 4 vCPUs (AMD EPYC).", "r²SCAN single point, 2 runs (10 atoms): 11 s (7×7×7 k-mesh) and 12 s (98 k-points, spin-polarised) on 4 vCPUs.", "r²SCAN relaxation (10 atoms, 98 k-points, 5 steps): 10 s on 4 vCPUs (AMD EPYC).", "r²SCAN single point with band energies, 2 runs (10 atoms, 98 k-points): 6 s (bands at 10 k-points) and 13 s (bands at 91 k-points) on 4 vCPUs (AMD EPYC).", "Together these used 4.3 vCPU-minutes."]}}